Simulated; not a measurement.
{"formula": "Cs3RbTl2F6", "space_group": "C2/m", "property": "refractive index and optical absorption", "method": {"name": "r²SCAN by independent particles, moved to HSE06's gap, without excitons, local fields, phonons or spin–orbit coupling", "program": "dft", "known_error": "In our tests on 54 crystals with direct gaps over 1.2 eV, it missed the refractive index measured below the gap by 3% on average, while Abbe numbers were about a quarter too high, and absorption near the edge was often only half the measured."}, "notes": ["If p, d or f levels of Tl form a band edge, spin–orbit coupling mixes them, which can brighten a weak or forbidden transition, though not one that parity forbids, and can shrink the spread between polarisations.", "The onsets share the error of HSE06's gap. In our tests on ten halides of Tl or Pb, HSE06 without spin–orbit coupling missed the measured gap by 0.3 eV on average, either way.", "In our tests on five halides of Tl or Pb, HSE06's gap with the coupling was 0.4 to 1.0 eV narrower than the measured one.", "Coordinates of k are in the reciprocal axes of the conventional cell.", "The remaining notes are on the crystal's structure and ground state.", "Without spin–orbit coupling, the gap in r²SCAN of a halide of Tl or Pb is typically about 10% too narrow.", "With spin–orbit coupling a gap in r²SCAN is usually too narrow, so it needn't be nearer the real one than the gap without."], "caution": "Some of these results are doubtful; see the notes after them.", "values": {"refractive_index_at_long_wavelengths": 1.66, "electronic_permittivity": 2.77, "refractive_index_at_589_nm": 1.69, "birefringence_at_long_wavelengths": 0.006, "birefringence_at_589_nm": 0.007, "abbe_number": 36, "onset_of_direct_absorption_at_1_per_μm_eV": 5.43, "onset_above_band_gap_eV": 0.31, "onset_of_direct_absorption_at_10_per_μm_eV": 5.53, "direct_absorption_at_589_nm_per_μm": 0, "efficiency_of_an_ideal_solar_cell_0.5_μm_thick_by_direct_absorption_percent": 0.0}, "structure": {"cell": {"a": 17.868, "b": 4.099, "c": 8.204, "beta": 103.32}, "sites": [["Cs", "2a", 0, 0, 0], ["Cs", "4i", 0.3326, 0, 0.6694], ["Rb", "2c", 0, 0, 0.5], ["Tl", "4i", 0.3338, 0, 0.1673], ["F", "4i", 0.1629, 0, 0.5913], ["F", "4i", 0.1704, 0, 0.0697], ["F", "4i", 0.4946, 0, 0.2583]], "relaxed_in": "r²SCAN", "starting_structure": "a calculated one from the Alexandria database"}, "ground_state": {"method": "r²SCAN", "program": "dft", "energy_above_hull_meV_per_atom": 32, "magnetic_order": "none"}, "notes_on_the_results": {"notes": ["Every transition is moved up by 0.80 eV, which makes the least direct gap 5.29 eV, as in HSE06. The band gap in HSE06 is 5.11 eV, and without phonons nothing is absorbed between the two.", "The transition across r²SCAN's least direct gap, at the zone-boundary point k = (1, 0, −0.5), is forbidden or nearly so: its Kane energy 2|p|²/m is under 0.01 eV. The first transition at that point whose mean Kane energy is 1 eV or more lies 0.22 eV higher.", "Some polarisation reaches 1 per μm at 5.42 eV, and at 5.50 eV all of them do, a spread of 0.09 eV. The first polarisation lies along b and the last along c, 90° apart.", "Up to 12 eV, the mean ε₂, smoothed by 0.1 eV, has peaks of 2.9 at 6.3 eV, 2.5 at 7.5 eV and 2.1 at 9.7 eV.", "Spin–orbit coupling, which is left out, narrows the least direct gap by 0.16 eV, and may move the onsets by as much."]}, "run_times": {"this_property": ["HSE06 single point with band energies (12 atoms, 30 k-points, bands at 7 k-points): 21 s on 16 vCPUs (Intel Xeon).", "r²SCAN single point with independent-particle optics (12 atoms, 80 k-points, 40-point k-mesh for the optics, 106 bands, k·p interpolation between the k-points): 69 s on 4 vCPUs (Intel Xeon).", "r²SCAN single point with independent-particle optics (12 atoms, 80 k-points, 1 k-point for the optics, 28 empty bands): 32 s on 4 vCPUs (Intel Xeon).", "Together these used 12 vCPU-minutes."]}}